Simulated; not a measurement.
{"formula": "NdS2", "space_group": "P2_1/c", "property": "electric field gradients and quadrupole couplings", "method": {"name": "r²SCAN", "program": "our DFT code", "known_error": "In our tests on 74 crystals, 83 quadrupole couplings of various elements lay typically 10% from the measured ones, and within 25% four times in five, though small ones can be far off."}, "notes": ["The gradients are for atoms at rest. Vzz is the tensor's principal value of largest size. A coupling is the size of eQVzz/h, for the isotope's tabulated quadrupole moment Q (Stone, IAEA, INDC(NDS)-0833, 2021). A site's number counts its element's sites in the structure's order.", "Any hyperfine field from the 4f moments of Nd is left out.", "The remaining notes are on the crystal's structure and ground state.", "Nd is calculated as trivalent, with its 4f electrons held in the core, so their moment and levels are left out. Its PAW file is pslibrary's, regenerated with an added f projector that was set by agreement with VASP."], "caution": "Some of these results are doubtful; see the notes after them.", "values": {"sites": {"Nd": {"Vzz_1e21_V_per_m2": null}, "S1": {"Vzz_1e21_V_per_m2": -3.19, "asymmetry": 0.64, "Vzz_axis": "along a (towards a neighbouring Nd)", "isotope": "33S", "quadrupole_coupling_size_MHz": 5.35, "highest_NQR_line_MHz": 2.85}, "S2": {"Vzz_1e21_V_per_m2": 23.5, "asymmetry": 0.23, "Vzz_axis": "towards a neighbouring S", "isotope": "33S", "quadrupole_coupling_size_MHz": 39.4, "highest_NQR_line_MHz": 19.9}}}, "structure": {"cell": {"a": 8.13, "b": 4.052, "c": 8.074, "beta": 90.05}, "sites": [["Nd", "4e", 0.2244, 0.2099, 0.3704], ["S", "4e", 0.1328, 0.7383, 0.1255], ["S", "4e", 0.4973, 0.6545, 0.3928]], "relaxed_in": "r²SCAN", "starting_structure": "a calculated one from the Materials Project"}, "ground_state": {"method": "r²SCAN", "program": "our DFT code", "energy_above_hull_meV_per_atom": 0, "magnetic_order_without_4f_moments": "none"}, "notes_on_the_results": {"notes": ["In 10²¹ V/m², Vzz comes out as −6.73 (asymmetry 0.83) at Nd. That isn't given as a value, since the 4f electrons are frozen as a round shell, which leaves out their own gradient.", "By Löwdin's projections, S1's p orbital along the axis of Vzz holds 1.64 electrons, and the two across it 1.58 each on average; S2's p orbital along the axis of Vzz holds 1.08 electrons, and the two across it 1.66 each on average. These counts move charge from anions to cations, so they compare only between sites with like neighbours, and to about 0.03 electron. In our tests such counts followed large changes of a gradient, but not always those of about 10%.", "Where the asymmetry is near 1, Vzz's sign and axis say little.", "The remaining notes are on the crystal's structure and ground state.", "At its size, the gap in r²SCAN is typically 20 to 40% too narrow, by our tests, and can be under half the real one."]}, "run_times": {"this_property": ["Our DFT code, r²SCAN single point with electric field gradients (12 atoms, 168 k-points): 12 s on 4 vCPUs (AMD EPYC).", "Our DFT code, r²SCAN single point (12 atoms, 168 k-points): 20 s on 4 vCPUs (AMD EPYC).", "Together these used 2.1 vCPU-minutes."]}}